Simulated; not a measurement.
{"formula": "TlBr3Cl", "space_group": "P1", "property": "relaxed structure and formation energy", "method": {"name": "r²SCAN+rVV10", "program": "our DFT code", "known_error": "On crystals of molecules or chains in our tests, it missed measured formation enthalpies by 0.07 eV per atom and volumes by 3% on average. Its competing phases and elements may have used any of our builds. Put on one zero, their energies agreed within 0.13 meV per atom in nine of ten, but about one magnetic run in fifty ended in another state."}, "notes": ["The values with spin–orbit coupling rest on a further run, with no atom moved. All the others leave it out. In our tests on six compounds, our DFT code and VASP differed by 0.01 eV per atom on average in the coupling's effect on the formation energy.", "The hull is built from a list of measured and predicted phases of these elements, in the same method. Most of those were relaxed by a learned potential and then loosely by DFT, which in a few left the potential's cell as it was.", "Without spin–orbit coupling, which lowers free atoms of Tl, Pb, Bi and Po, the cohesive energy is too high.", "A label such as Tl1 counts that element's sites, in the structure's order.", "The formation energy is relative to hcp Tl, solid Br₂ and Cl₂ molecules.", "The gap of a halide in r²SCAN+rVV10 is typically 25 to 35% too narrow, by our tests."], "caution": "Some of these results are doubtful; see the notes after them.", "values": {"formation_energy_eV_per_atom": -0.483, "energy_above_hull_meV_per_atom": 75, "cohesive_energy_eV_per_atom": 2.11, "band_gap_eV": 1.38, "gap_is_direct": true, "least_direct_gap_eV": 1.38, "density_g_per_cm3": 4.65, "volume_Å3_per_atom": 34.23, "magnetic_order": "none", "formation_energy_with_spin_orbit_eV_per_atom": -0.473, "band_gap_with_spin_orbit_eV": 1.32, "least_direct_gap_with_spin_orbit_eV": 1.32, "dimensions_of_bonding": 1, "is_polar": true, "nearest_neighbours_Å": {"Br–Br": 2.35, "Tl–Cl": 2.36, "Tl–Br": 2.47}, "neighbours": {"Tl1": "1 Cl at 2.38 Å and 3 Br (2 at 2.62 and 1 at 2.65 Å) [TlClBr₃, with angles of 95 to 123°]", "Tl2": "1 Cl at 2.36 Å and 5 Br (1 at 2.47 and 4 at 2.90 to 3.36 Å)", "Br1 and Br2": "2 Tl at 2.62 to 2.91 Å (113 to 116° apart)", "Br3": "1 Tl at 2.47 Å", "Br4": "2 Tl at 2.62 and 3.36 Å and 1 Br at 2.95 Å", "Br5": "2 Br at 2.35 and 2.95 Å (176° apart)", "Br6": "1 Br at 2.35 Å and 1 Tl at 3.20 Å (Br–Br–Tl 112°)", "Cl1 and Cl2": "1 Tl at 2.36 to 2.38 Å"}, "lowest_mixture_of_other_formulas": [{"formula": "TlBr3", "space_group": "C2/m", "share_of_atoms": 0.533, "formation_energy_eV_per_atom": -0.577, "structure_is_by_analogy": true}, {"formula": "TlCl3", "space_group": "C2/m", "share_of_atoms": 0.267, "formation_energy_eV_per_atom": -0.939, "structure_is_from": "the Materials Project"}, {"formula": "Br2", "share_of_atoms": 0.2}], "energy_above_that_mixture_meV_per_atom": 75}, "structure": {"cell": {"a": 6.889, "b": 7.769, "c": 7.619, "alpha": 58.26, "beta": 85.79, "gamma": 80.77}, "sites": [["Tl", "1a", 0, 0, 0], ["Tl", "1a", 0.4068, 0.4348, 0.5199], ["Br", "1a", 0.1398, 0.6063, 0.1704], ["Br", "1a", 0.1735, 0.1101, 0.6454], ["Br", "1a", 0.262, 0.5501, 0.7541], ["Br", "1a", 0.6262, 0.0166, 0.9392], ["Br", "1a", 0.7167, 0.7872, 0.7267], ["Br", "1a", 0.7801, 0.6235, 0.5376], ["Cl", "1a", 0.6509, 0.3524, 0.3304], ["Cl", "1a", 1.0716, 0.1139, 0.2202]], "relaxed_in": "r²SCAN+rVV10", "before_relaxation": {"source": "a calculated one from the Alexandria database", "space_group": "P1", "cell": {"a": 7.566, "b": 8.053, "c": 8.077, "alpha": 62.1, "beta": 85.19, "gamma": 81.21}, "sites": [["Tl", "1a", 0, 0, 0], ["Tl", "1a", 0.453, 0.3836, 0.6467], ["Br", "1a", 0.0888, 0.6379, 0.1593], ["Br", "1a", 0.1491, 0.1517, 0.6657], ["Br", "1a", 0.2839, 0.5102, 0.8534], ["Br", "1a", 0.6334, 0.0183, 0.9241], ["Br", "1a", 0.7001, 0.801, 0.7328], ["Br", "1a", 0.7644, 0.6129, 0.5698], ["Cl", "1a", 0.5566, 0.3603, 0.3703], ["Cl", "1a", 0.9603, 0.1602, 0.1906]]}}, "notes_on_the_results": {"notes": ["DFT reaches this structure both by itself and after a learned potential has taken the relaxation's first steps. No distortion of lower symmetry was looked for, except any that an order of spins or orbitals brings, so the crystal may be unstable against one.", "The crystal's relaxation moved far from the starting structure.", "Through its 3 Br and 1 Cl, Tl1 shares corners with 3 Tl (Tl–Br–Tl 113 to 118°). Through its 5 Br and 1 Cl, Tl2 shares corners with 3 Tl (Tl–Br–Tl 113 to 118°).", "The strongest bonds, judged by their lengths, form chains and separate Br₂ groups, and the shortest contact between those is Br–Br at 2.95 Å.", "No moments survive from a start with parallel spins.", "The band gap is direct, at Γ."]}, "run_times": {"relaxation_and_ground_state": ["The learned potential PET-MAD, first guess at the structure, which DFT may not use (10 atoms): 28 s on 4 vCPUs (AMD EPYC).", "Our DFT code, r²SCAN+rVV10 single point, 2 runs (10 atoms, spin-polarised): 10 s (3×3×3 k-mesh) and 11 s (36 k-points) on 16 vCPUs (Intel Xeon).", "Our DFT code, r²SCAN+rVV10 single point (10 atoms, 3×3×3 k-mesh): 16 s on 4 vCPUs (Intel Xeon).", "Our DFT code, r²SCAN+rVV10 relaxation, 5 runs (10 atoms): from 7 s (3×3×3 k-mesh, 2 steps) to 37 s (36 k-points, 15 steps) on 16 vCPUs (Intel Xeon), summing to 1.9 min.", "Our DFT code, r²SCAN+rVV10 single point with band energies (10 atoms, 36 k-points, bands at 124 k-points): 18 s on 16 vCPUs (Intel Xeon).", "Our DFT code, r²SCAN+rVV10 single point with band energies (10 atoms, 36 k-points, bands at 15 k-points): 33 s on 4 vCPUs (Intel Xeon).", "Our DFT code, r²SCAN+rVV10+SOC single point with band energies (10 atoms, 3×3×3 k-mesh, bands at 11 k-points): 12 s on 16 vCPUs (Intel Xeon).", "Together these used 49 vCPU-minutes."]}}